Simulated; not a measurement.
{"formula": "BaRuO3", "space_group": "Pm-3m", "property": "optical response and colour of a metal", "method": {"name": "r²SCAN", "program": "dft", "known_error": "In our tests on 21 metals, its reflectance near 633 nm missed the measured one by 4 percentage points in the median, but by 19 to 28 in copper, TiN and AuAl₂, and in an earlier test by 38 in VN."}, "notes": ["The spectrum is that of independent particles, without local fields or spin–orbit coupling. The free electrons' damping isn't calculated, but taken as 0.1 eV. The transitions between bands are smeared by 0.1 eV, and their lifetimes, which would smooth peaks and dips, are left out.", "A reflectance is a flat surface's at normal incidence, and the colour is that of its mirror reflection in daylight. They and ε are means over polarisations. The film is free-standing and has that mean ε, and the sunlight is AM1.5G. The sphere is far smaller than the wavelength, and a value for a range is a mean over photon energy. The dip is the lowest clear local minimum from 390 to 750 nm, and its place is only rough.", "These are the figures of the magnetic order that is given, and can change much with that order. The plasma energy and colour can be far off if the moments are false.", "The lowest plasmon is taken as the first energy at which ε₁ rises through zero with an ε₂ under 2, or under 5 if that zero is sharp. The strongest peak of energy loss can lie far higher.", "The remaining notes are on the crystal's structure and ground state.", "Without a U, r²SCAN can turn an insulating oxide or halide with moments into a metal.", "r²SCAN can give a metal moments that are too large, or that the real one lacks, and can choose the wrong order."], "caution": "The crystal's structure or ground state is in some doubt; see the notes after the results.", "values": {"unscreened_plasma_energy_of_free_electrons_eV": 4.17, "lowest_plasmon_eV": 1.6, "interband_onset_eV": null, "width_of_clear_window_above_plasmon_eV": 0.32, "reflectance_percent": {"450 nm": 26, "550 nm": 14, "633 nm": 9, "650 nm": 8}, "permittivity_at_633_nm": {"ε1": 3.0, "ε2": 1.3}, "dip_in_reflectance": {"wavelength_nm": 710, "reflectance_percent": 5}, "interband_ε2": {"0.5 eV": 3.6, "0.75 eV": 1.7, "1 eV": 0.88, "1.25 eV": 0.62, "1.5 eV": 0.58, "2 eV": 1.1, "3 eV": 6.8, "5 eV": 4.3}, "colour_CIELAB": {"L*": 45, "a*": 1, "b*": -21, "C*": 21}, "sunlight_absorbed_by_an_opaque_piece_percent": 58, "daylight_through_a_10_nm_film_percent": 80, "absorption_of_a_small_sphere_in_water_um2_per_um3": {"400 to 700 nm": 9.1, "700 to 1350 nm": 28}, "mean_interband_ε2_from_800_to_2500_nm": 1.2}, "structure": {"cell": {"a": 4.014}, "sites": [["Ba", "1a", 0, 0, 0], ["Ru", "1b", 0.5, 0.5, 0.5], ["O", "3c", 0, 0.5, 0.5]], "relaxed_in": "r²SCAN", "starting_structure": "a calculated one from the Materials Project"}, "ground_state": {"method": "r²SCAN", "program": "dft", "energy_above_hull_meV_per_atom": 31, "magnetic_order": "ferromagnetic"}, "notes_on_the_results": {"notes": ["With the transitions between bands, the lowest plasmon lies at 1.60 eV, where the mean ε₁ rises through zero and ε₂, with the free electrons' part, is 1.1.", "Up to 8 eV, the mean ε₂ of the transitions between bands has local peaks of 7.1 at 3.2 eV and 5.6 at 5.3 eV. It is already over 1 at 0.3 eV, the lowest energy that is looked at, so no onset is given. But it falls under 1 higher up. Counting only energies below 5 eV, it stays there longest from 0.95 eV, and that stretch ends at 1.92 eV. It stays under 1 from the plasmon up to 1.92 eV, which is a clear window of 0.32 eV.", "Between 0.5 and 5 eV, a small sphere of it in water absorbs with its most prominent peak at 1.34 eV, where its cross-section for each volume is 110 μm² per μm³ and ε is −3.5 + 1.3i. The sphere's plasmon needs ε₁ near −3.5 and a small ε₂.", "The remaining notes are on the crystal's structure and ground state.", "The crystal lies 31 meV per atom above another structure of this formula, one from the Materials Project in space group P6_3/mmc.", "The ground state leaves out spin–orbit coupling, which is strong on Ru, and can change or remove the moments, and with them the order and any gap."]}, "run_times": {"this_property": ["r²SCAN single point with independent-particle optics (5 atoms, 12×12×12 k-mesh, 57 bands, k·p interpolation between the k-points, spin-polarised): 41 s on 4 vCPUs (AMD EPYC)."]}}